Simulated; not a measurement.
{"formula": "KBeAmF6", "space_group": "P2_1/m", "property": "band gap", "method": {"name": "HSE06, without phonons or spin–orbit coupling", "program": "our DFT code", "known_error": "We have no test on such magnets, and in our tests on four magnetic dioxides of actinides HSE06 missed the measured gap by 0.3 eV on average."}, "notes": ["With americium this gap may depend on the code: in our one test, of its diiodide, VASP's was 0.4 eV narrower than our DFT code's.", "Spin–orbit coupling, which is left out, splits a partly filled f shell, and may change this gap markedly.", "Coordinates of k are in the reciprocal axes of the conventional cell.", "The remaining notes are on the crystal's structure and ground state.", "Nearly all the compounds of Am from which the hull is built are copies of like elements' compounds, so a missing competing phase is likelier than usual.", "A partly filled 5f shell has several states in r²SCAN, and a calculation can end in one that is up to 0.1 eV per atom above the lowest, with another gap and another ranking of the magnetic orders. In our tests against measurement, r²SCAN bound trivalent americium too weakly, by about 0.8 eV for each Am atom, and tetravalent by 0.4. So it can make americium divalent where it really isn't.", "The ground state's moments on americium are the spins alone, without the orbital moments that spin–orbit coupling brings. In trivalent americium, the usual kind, the orbital moment cancels the spin, so americium may really have no moment.", "r²SCAN puts the filled 5f levels of americium too high and the empty ones too low, so the real gap may be much wider than r²SCAN's, as it was by 1.5 to 2 eV in our tests of three dioxides.", "r²SCAN can choose the wrong magnetic order, or give one to a crystal that really has none."], "values": {"band_gap_eV": 3.83, "gap_type": "direct", "valence_top_at": "zone-boundary point k = (0.5, 0.5, 0)", "conduction_bottom_at": "zone-boundary point k = (0.5, 0.5, 0)", "least_direct_gap_eV": 3.83, "band_gap_with_spin_orbit_eV": null}, "structure": {"cell": {"a": 6.339, "b": 6.056, "c": 7.141, "beta": 112.2}, "sites": [["K", "2e", 0.0679, 0.25, 0.2079], ["Be", "2e", 0.7634, 0.25, 0.5291], ["Am", "2e", 0.3858, 0.25, 0.8174], ["F", "2e", 0.5369, 0.25, 0.5608], ["F", "2e", 0.9696, 0.25, 0.7343], ["F", "4f", 0.2229, 0.5456, 0.5963], ["F", "4f", 0.3094, 0.5028, 0.0374]], "relaxed_in": "r²SCAN", "starting_structure": "a guess, made by putting other elements into another crystal's structure, with its cell estimated from like compounds, by learned potentials and a fit to DFT's volumes"}, "ground_state": {"method": "r²SCAN", "program": "our DFT code", "energy_above_hull_meV_per_atom": 10, "band_gap_eV": 0.91, "band_gap_with_spin_orbit_eV": 0.57, "magnetic_order": "antiferromagnetic"}, "notes_on_the_results": {"notes": ["The conduction bands are as low at the zone-boundary point k = (0.5, 0.5, −0.5), to within 0.01 eV.", "HSE06 with spin–orbit coupling isn't set up here for magnets. The change that the coupling makes in r²SCAN would leave a gap of 3.49 eV, but what it does to this partly filled shell there needn't hold in HSE06."]}, "run_times": {"this_property": ["Our DFT code, HSE06 single point with band energies, 2 runs (18 atoms, 30 k-points, bands at 9 k-points, spin-polarised): 6.4 to 6.8 min each on 16 vCPUs (Intel Xeon).", "Our DFT code, PBEsol+U single point, 2 runs (18 atoms, 12 k-points, spin-polarised): 23 to 24 s each on 4 vCPUs (Intel Xeon).", "Our DFT code, PBEsol+U search for the lowest filling of the orbitals (18 atoms, 12 k-points, spin-polarised, light settings): 1.9 min on 4 vCPUs (Intel Xeon).", "Together these used 3.7 vCPU-hours."]}}